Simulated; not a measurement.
{"material": "amorphous SiO₂/largely crystalline HfO₂ with an oxide layer of 75% Na and 25% Sn", "family": "dipole layers between amorphous silica and largely crystalline hafnia", "design": {"dopant": "Sn", "codopant": "Na", "share": 75}, "added_cations_1e14_per_cm2": {"Na": 5.44, "Sn": 1.81}, "method": "Learned potentials made this structure. NEP89 quenched the two films, and PET-MAD relaxed them, and then, with every mass set to 25 u, melted the middle of the stack at 5000 K, held it at 3200 K for 4.5 ps, cooled it to 1400 K in 9 ps and then to 100 K, and relaxed it. r²SCAN at 500 eV (PAW, Γ point, dipole correction) then relaxed it for up to 12 steps, towards 0.12 eV/Å. Atoms tagged 0 stayed where the potentials put them, and those tagged 2 moved as one body. The undoped stacks' and crystalline oxides' values were calculated beforehand in the DFT code, with the same PAW files. A threshold shift is the vacuum step of a blank, which is the same stack with a layer of HfO₂, less this stack's.", "check_against_measurements": "This method missed its check: for six elements, differences between mean shifts were 0.32 V off, where 0.25 was allowed and predicting no change gives 0.44. That supports a large change's direction, and not its size. The other quantities are unchecked. No measured shift was compared for Na. No measured shift was compared for Sn.", "limits": "There is no silicon channel, gate metal or fixed charge, and the layer was put at the interface by hand. The potentials have no explicit long-range electrostatics. PET-MAD's energies favour large dipoles more than r²SCAN's do, so it probably exaggerates differences between layers. The slab's free faces can set its gap. The melt's height is fixed by an assumed volume for each oxide, which the added thickness mostly repeats.", "note": "This is one small glass. Its step scatters from glass to glass by 0.6 to 1.2 V, depending on the layer, so only the mean of many is a prediction. A state's shares are as the DFT code divides it among the atoms, and another division would give other shares.", "zero_of_the_shifts": "The blank only adds HfO₂ to HfO₂, which should shift nothing, yet its vacuum step lies 0.26 ± 0.05 V from that of the stack with no layer, for an unknown cause. So the zero of these shifts is unsure by about that much, and those from the blank were mostly more negative than the measured ones.", "threshold_shift_of_all_cells_V": {"mean": -1.238, "standard_error": 0.077, "cells": 121, "mean_from_the_stack_with_no_layer": -0.966}, "r2SCAN": {"vacuum_step_hafnia_less_silica_eV": -1.26, "slab_gap_eV": 3.258, "highest_filled_state_shares": {"O": 0.93, "Si": 0.01, "Hf": 0.0, "Sn": 0.01, "Na": 0.05}, "lowest_empty_state_shares": {"O": 0.56, "Si": 0.04, "Hf": 0.05, "Sn": 0.29, "Na": 0.05}, "threshold_shift_V": -0.357, "largest_force_left_eV_per_angstrom": 1.775, "dopants": {"Na": {"effective_coordination_number": 4.38, "oxygen_bond_angstrom": 2.444, "share_of_its_oxygens_on_Si": 0.68, "share_of_its_oxygens_on_Hf": 0.43}, "Sn": {"effective_coordination_number": 4.65, "oxygen_bond_angstrom": 2.019, "share_of_its_oxygens_on_Si": 0.78, "share_of_its_oxygens_on_Hf": 0.11}}, "Si_O_Si_bridges": 43, "oxygens_on_one_Si": 12, "O_O_bonds": 0}, "structure_from_the_learned_potentials": {"cell_angstrom": [10.5, 10.5, 28.0], "elements": "O O O O Si O Si O O O O O Si O O Si Si Si O Si Si O O O Si O Si O O Si O O O Si O O O O O Si Si O O Si O O O O O Si Si O O O O O O Si Si O Si O O O Si Si O O Si O O Si O O Hf Hf O O O O O O O O O Hf Hf O Hf O Hf Hf Hf Hf O O Hf O Hf O O O O O O O O Hf Hf O Hf Hf Hf O O O Hf O O O O O O Hf O Hf O O O O O O Hf Hf O O O Hf O O O O Hf Hf Sn Na Na O Na O Sn Na Na O O Na O O O", "tags": "101100001101111010111001000011101101111100010001011101000000111001010010112112121122211212111222212212111212222211222221211211111212212111122212111111111111111", "positions_angstrom": [[4.876, 7.236, 10.416], [8.443, 6.073, 7.693], [4.396, 6.764, 13.166], [5.252, 10.471, 11.802], [9.724, 2.888, 8.175], [2.887, 0.908, 7.879], [4.263, 3.494, 6.847], [10.034, 6.24, 5.684], [0.644, 9.177, 10.098], [2.826, 9.003, 11.892], [4.219, 4.968, 6.18], [9.155, 6.254, 10.478], [3.158, 1.823, 9.32], [2.563, 5.763, 14.671], [3.107, 4.473, 12.4], [7.697, 0.242, 5.704], [5.399, 3.299, 15.293], [8.454, 5.959, 6.06], [6.806, 1.905, 10.76], [2.141, 4.55, 11.052], [2.346, 7.221, 15.404], [3.634, 6.554, 8.042], [2.22, 6.694, 5.878], [8.931, 2.431, 12.01], [1.938, 1.7, 6.793], [7.77, 4.581, 5.47], [6.352, 8.117, 5.964], [4.83, 7.526, 5.82], [7.758, 4.165, 9.894], [5.83, 0.611, 10.468], [8.584, 4.887, 12.75], [3.028, 2.708, 6.091], [8.89, 8.793, 8.91], [8.779, 5.32, 9.167], [8.655, 2.882, 6.987], [9.158, 1.995, 9.418], [3.369, 8.456, 15.437], [2.37, 3.136, 10.299], [2.387, 0.654, 10.306], [8.221, 2.644, 10.575], [7.491, 9.409, 8.348], [9.236, 10.458, 5.261], [0.541, 7.594, 7.778], [2.243, 9.566, 10.471], [6.641, 9.567, 5.232], [3.904, 3.24, 8.439], [10.012, 4.357, 8.809], [6.702, 9.964, 9.667], [6.643, 8.289, 7.547], [3.509, 7.077, 9.553], [9.743, 5.719, 11.966], [2.941, 8.59, 9.356], [7.672, 0.173, 7.339], [9.001, 8.386, 15.2], [0.144, 10.117, 7.546], [0.609, 8.67, 5.377], [5.844, 3.1, 6.676], [0.024, 8.908, 8.626], [0.727, 7.261, 6.178], [7.322, 1.73, 5.152], [9.905, 7.173, 14.631], [0.611, 4.867, 11.677], [2.56, 5.917, 10.261], [1.306, 0.767, 5.621], [0.179, 10.134, 5.915], [3.741, 5.402, 13.567], [0.671, 2.4, 7.594], [9.881, 7.04, 12.94], [3.73, 6.478, 6.444], [7.495, 7.1, 5.418], [4.707, 1.369, 9.651], [7.357, 3.101, 6.059], [7.638, 5.365, 18.96], [2.354, 1.808, 18.932], [7.473, 7.108, 22.42], [1.294, 3.575, 18.764], [10.287, 7.182, 17.346], [8.621, 1.858, 22.847], [4.808, 4.542, 14.441], [8.947, 3.61, 21.034], [4.972, 7.066, 17.255], [10.333, 8.913, 19.167], [3.37, 5.355, 22.845], [0.973, 3.606, 20.842], [0.934, 8.858, 22.8], [1.182, 0.079, 18.681], [9.15, 1.893, 17.317], [8.622, 8.856, 22.848], [6.617, 3.619, 18.679], [6.222, 3.61, 20.835], [3.896, 8.924, 17.427], [3.807, 1.735, 17.419], [1.148, 7.097, 18.773], [7.473, 3.608, 22.421], [3.376, 8.862, 22.844], [6.18, 8.86, 22.789], [4.812, 8.86, 21.314], [5.414, 3.888, 16.885], [10.064, 8.859, 21.325], [3.376, 1.859, 22.844], [7.621, 8.861, 18.834], [3.692, 3.608, 21.027], [7.913, 0.179, 17.051], [6.763, 2.827, 14.533], [2.371, 8.778, 18.758], [3.697, 7.109, 21.034], [7.669, 1.879, 18.881], [4.812, 1.86, 21.314], [7.476, 0.107, 22.421], [0.932, 1.86, 22.802], [10.064, 1.86, 21.326], [2.226, 3.607, 22.424], [6.566, 0.123, 18.673], [10.422, 0.052, 17.087], [8.945, 7.112, 21.029], [6.176, 5.359, 22.792], [2.226, 7.108, 22.425], [6.223, 7.107, 20.833], [0.975, 7.111, 20.841], [5.11, 1.952, 19.012], [3.696, 0.111, 21.028], [0.008, 3.683, 17.264], [6.483, 8.542, 13.071], [2.231, 0.108, 22.426], [2.4, 5.364, 19.043], [6.482, 7.112, 18.693], [8.005, 3.64, 17.113], [10.329, 1.817, 19.085], [5.15, 0.013, 17.212], [0.928, 5.363, 22.793], [2.36, 6.73, 16.982], [8.618, 5.361, 22.844], [4.81, 5.358, 21.316], [3.827, 5.316, 17.622], [6.18, 1.861, 22.788], [5.109, 8.841, 19.166], [10.337, 5.373, 19.178], [9.117, 5.401, 17.438], [7.758, 7.04, 17.094], [8.949, 0.108, 21.035], [0.974, 0.108, 20.845], [6.224, 0.108, 20.835], [9.025, 8.864, 17.303], [10.06, 5.362, 21.32], [8.578, 3.22, 13.815], [8.28, 8.508, 11.626], [5.392, 3.821, 9.992], [0.934, 7.771, 14.872], [5.966, 0.278, 14.046], [9.634, 5.69, 15.282], [4.803, 8.422, 12.082], [1.026, 3.991, 15.319], [1.243, 10.115, 15.204], [4.434, 2.023, 15.436], [5.106, 5.257, 19.158], [6.651, 7.314, 14.918], [2.617, 0.137, 17.069], [9.63, 2.291, 15.136], [2.79, 3.597, 17.175]]}, "structure_after_r2SCAN": {"cell_angstrom": [10.5, 10.5, 28.0], "elements": "O O O O Si O Si O O O O O Si O O Si Si Si O Si Si O O O Si O Si O O Si O O O Si O O O O O Si Si O O Si O O O O O Si Si O O O O O O Si Si O Si O O O Si Si O O Si O O Si O O Hf Hf O O O O O O O O O Hf Hf O Hf O Hf Hf Hf Hf O O Hf O Hf O O O O O O O O Hf Hf O Hf Hf Hf O O O Hf O O O O O O Hf O Hf O O O O O O Hf Hf O O O Hf O O O O Hf Hf Sn Na Na O Na O Sn Na Na O O Na O O O", "tags": "101100001101111010111001000011101101111100010001011101000000111001010010112112121122211212111222212212111212222211222221211211111212212111122212111111111111111", "positions_angstrom": [[4.952, 7.37, 10.311], [8.443, 6.073, 7.693], [4.233, 6.718, 12.799], [5.326, 10.504, 11.833], [9.724, 2.888, 8.175], [2.887, 0.908, 7.879], [4.263, 3.494, 6.847], [10.034, 6.24, 5.684], [0.63, 9.194, 10.101], [2.888, 9.074, 11.861], [4.219, 4.968, 6.18], [9.164, 6.276, 10.322], [3.17, 1.808, 9.308], [3.676, 5.49, 14.671], [3.02, 4.336, 12.359], [7.697, 0.242, 5.704], [5.916, 3.209, 14.434], [8.454, 5.959, 6.06], [6.901, 1.89, 10.768], [2.156, 4.495, 10.933], [3.404, 7.259, 14.482], [3.634, 6.554, 8.042], [2.22, 6.694, 5.878], [9.165, 2.645, 11.787], [1.938, 1.7, 6.793], [7.77, 4.581, 5.47], [6.352, 8.117, 5.964], [4.83, 7.526, 5.82], [7.732, 4.147, 9.784], [5.886, 0.637, 10.482], [8.706, 5.105, 12.673], [3.028, 2.708, 6.091], [8.891, 8.805, 8.914], [8.75, 5.297, 9.101], [8.655, 2.882, 6.987], [9.142, 1.934, 9.335], [4.258, 8.648, 14.435], [2.354, 3.076, 10.222], [2.387, 0.638, 10.278], [8.277, 2.667, 10.494], [7.491, 9.409, 8.348], [9.236, 10.458, 5.261], [0.541, 7.594, 7.778], [2.242, 9.556, 10.446], [6.641, 9.567, 5.232], [3.904, 3.24, 8.439], [10.012, 4.357, 8.809], [6.687, 9.967, 9.649], [6.643, 8.289, 7.547], [3.562, 7.098, 9.54], [9.862, 5.751, 11.723], [2.885, 8.559, 9.332], [7.672, 0.173, 7.339], [10.077, 8.537, 14.5], [0.144, 10.117, 7.546], [0.609, 8.67, 5.377], [5.844, 3.1, 6.676], [0.024, 8.908, 8.626], [0.727, 7.261, 6.178], [7.322, 1.73, 5.152], [10.796, 7.187, 13.996], [0.637, 4.77, 11.461], [2.713, 5.881, 10.285], [1.306, 0.767, 5.621], [0.179, 10.134, 5.915], [4.183, 5.161, 13.103], [0.671, 2.4, 7.594], [10.34, 7.149, 12.391], [3.73, 6.478, 6.444], [7.495, 7.1, 5.418], [4.723, 1.405, 9.714], [7.357, 3.101, 6.059], [8.419, 5.367, 18.05], [3.13, 1.831, 18.127], [8.279, 7.17, 21.527], [2.08, 3.641, 17.904], [11.156, 7.221, 16.458], [9.427, 1.92, 21.955], [5.522, 4.357, 13.33], [9.753, 3.672, 20.142], [5.857, 7.134, 16.323], [11.119, 8.969, 18.281], [4.177, 5.416, 21.952], [1.78, 3.667, 19.949], [1.74, 8.92, 21.908], [1.978, 0.135, 17.84], [9.97, 1.89, 16.469], [9.428, 8.918, 21.955], [7.368, 3.696, 17.712], [7.028, 3.672, 19.942], [4.637, 8.953, 16.635], [4.514, 1.738, 16.621], [1.98, 7.231, 17.898], [8.28, 3.67, 21.528], [4.183, 8.924, 21.951], [6.987, 8.922, 21.896], [5.619, 8.922, 20.422], [6.086, 3.955, 15.922], [10.871, 8.921, 20.433], [4.182, 1.921, 21.951], [8.394, 8.927, 17.992], [4.499, 3.67, 20.134], [8.68, 0.199, 16.19], [7.264, 2.528, 13.942], [3.193, 8.912, 18.084], [4.503, 7.171, 20.142], [8.435, 2.004, 17.915], [5.618, 1.922, 20.421], [8.282, 0.169, 21.528], [1.738, 1.922, 21.91], [10.87, 1.921, 20.434], [3.032, 3.669, 21.532], [7.335, 0.192, 17.761], [11.198, 0.147, 16.26], [9.752, 7.173, 20.137], [6.982, 5.421, 21.899], [3.032, 7.17, 21.532], [7.029, 7.169, 19.94], [1.781, 7.173, 19.948], [5.906, 2.003, 18.13], [4.502, 0.173, 20.135], [0.773, 3.72, 16.437], [6.762, 8.364, 12.708], [3.037, 0.17, 21.533], [3.154, 5.508, 18.09], [7.3, 7.17, 17.8], [8.752, 3.763, 16.014], [11.128, 1.885, 18.248], [5.927, 0.073, 16.29], [1.735, 5.425, 21.9], [3.328, 7.255, 16.197], [9.425, 5.423, 21.951], [5.616, 5.42, 20.424], [4.573, 5.425, 16.69], [6.986, 1.923, 21.895], [5.903, 8.907, 18.268], [11.148, 5.45, 18.32], [9.962, 5.448, 16.614], [8.627, 7.11, 16.255], [9.755, 0.17, 20.142], [1.781, 0.169, 19.952], [7.03, 0.17, 19.942], [9.86, 8.954, 16.511], [10.866, 5.424, 20.427], [9.018, 3.375, 13.624], [8.594, 8.56, 11.346], [5.47, 3.716, 9.927], [1.908, 7.431, 13.938], [6.624, 0.143, 13.872], [10.479, 5.676, 14.556], [4.938, 8.508, 12.041], [1.758, 3.759, 14.401], [2.236, 10.032, 13.963], [4.798, 2.083, 14.601], [5.878, 5.304, 18.227], [7.429, 6.981, 14.273], [3.373, 0.122, 16.243], [10.396, 2.25, 14.424], [3.583, 3.626, 16.474]]}, "run_times": ["melt and quench of 2 cells with the learned potential PET-MAD, 64 runs (159 atoms): 3,221 to 5,228 s each on 4 vCPUs (AMD EPYC, Intel Xeon).", "r²SCAN relaxation, 124 runs (159 atoms): 97 to 925 s each on 16 vCPUs (AMD EPYC, Intel Xeon).", "HSE06 single point, 4 runs (159 atoms): 355 to 766 s each on 16 vCPUs (AMD EPYC, Intel Xeon)."]}